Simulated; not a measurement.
{"formula": "Nb6Mo5Cu", "space_group": "Immm", "property": "plasma frequency and Fermi velocity", "method": {"name": "r²SCAN", "program": "The DFT code and BoltzTraP2 26.3.1", "known_error": "In our tests on 28 metals, its plasma frequencies missed the measured ones by 13% in the median and were mostly too high, most of all in the magnets Fe and FeSn, at 1.7 and 2.6 times the measured."}, "notes": ["BoltzTraP2 interpolated the bands from 3306 irreducible k-points. The sums over the Fermi surface are at 300 K, without spin–orbit coupling. The plasma frequency is Drude's, unscreened. All electrons are taken to have one mean free path λ, which isn't calculated. Correlations that make electrons heavier are left out."], "structure": {"cell": {"a": 4.515, "b": 6.426, "c": 13.613}, "sites": [["Nb", "4g", 0, 0.2449, 0], ["Nb", "8l", 0, 0.2512, 0.3328], ["Mo", "2b", 0, 0.5, 0.5], ["Mo", "4i", 0, 0, 0.1671], ["Mo", "4j", 0.5, 0, 0.338], ["Cu", "2c", 0.5, 0.5, 0]], "relaxed_in": "r²SCAN", "starting_structure": "a calculated one from the Alexandria database"}, "values": {"plasma_frequency_eV": 4.57, "rms_fermi_velocity_1e5_m_per_s": 4.44, "resistivity_times_mean_free_path_1e-16_ohm_m2": 11.5, "lowest_plasma_frequency_eV": 4.22, "highest_plasma_frequency_eV": 4.9, "resistivity_times_mean_free_path_along_best_axis_1e-16_ohm_m2": 9.94, "resistivity_times_mean_free_path_along_worst_axis_1e-16_ohm_m2": 13.0}, "ground_state": {"method": "r²SCAN", "program": "dft", "energy_above_hull_meV_per_atom": 53, "magnetic_order": "none"}, "notes_on_the_results": {"notes": ["The plasma frequency is 4.90 eV along b, 4.57 along c and 4.22 along a, with a root mean square of 4.57. On their own k-mesh, these sums have 0.67 states per eV and atom at the Fermi level.", "The resistivity times λ is 9.94 × 10⁻¹⁶ Ω m² along b, 11.9 along c and 13.0 along a, with a harmonic mean of 11.5."]}, "run_times": {"this_property": ["r²SCAN single point with band energies, 13 runs (12 atoms, 240 k-points): from 15 s (bands at 77 k-points) to 28 s (bands at 826 k-points) on 16 vCPUs, summing to 4.7 min.", "BoltzTraP2, band interpolation and Boltzmann transport, 4 runs (12 atoms, 9 bands): from 6 s (77 irreducible k-points) to 13 s (1,178 irreducible k-points) on 4 vCPUs (AMD EPYC), summing to 33 s.", "BoltzTraP2, band interpolation and Boltzmann transport (12 atoms, 9 bands, 3,306 irreducible k-points): 72 s on 32 vCPUs (AMD EPYC).", "Together these used 1.9 vCPU-hours."]}}